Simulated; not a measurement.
{"formula": "La2(SeO3)3", "space_group": "Pnma", "property": "point defect", "of": {"defect": "Ca on La's site"}, "method": {"name": "HSE06 supercell at one k-point, with the atoms held where r²SCAN left them after a search in PBEsol, and corrected for its size", "program": "VASP 6.6.1, with our DFT code for the band gap and the permittivities, and pydefect 0.10.1 for the correction", "known_error": "Only two deep acceptors' levels were checked, which were 0.06 and 0.13 eV deeper than measured; it binds localised holes less deeply than our study in r²SCAN, by up to 2 eV in the widest gaps."}, "notes": ["Charges from +1 to −1 were calculated, in a supercell of 112 atoms whose images lie 11.1 Å apart. There, at one mean-value k-point, away from Γ, VASP relaxed twelve defect structures with PBEsol, and then, with r²SCAN, the best at each charge that the defect held. A relaxation stops, often at its first step in the second functional, once it is predicted to gain under 4 meV more in the first or 8 meV in the second, and that gain is counted. One that runs out of steps may have up to 50 meV left. The size correction (after Kumagai and Oba) uses a static permittivity of 11.0 to 12.3 by axis.", "This Ca has no valence electron left to give once the defect's charge is −1, so at +1 the further holes are on the host's atoms. Only the nearest neighbours are listed, so longer bonds may be left out.", "The remaining notes are on the crystal's structure and ground state.", "The gap in r²SCAN is typically 20 to 30% too narrow, by our tests."], "caution": "Some of these results are doubtful; see the notes after them.", "values": {"host_band_gap_eV": 5.05, "stable_charges": null, "transition_levels": [{"charges": "+1/-1", "above_valence_band_eV": null, "below_conduction_band_eV": null}]}, "structure": {"cell": {"a": 8.476, "b": 14.327, "c": 7.1}, "sites": [["La", "8d", 0.1987, 0.0639, 0.1813], ["Se", "4c", 0.4572, 0.25, 0.408], ["Se", "8d", 0.0478, 0.1245, 0.68], ["O", "4c", 0.1565, 0.25, 0.0682], ["O", "8d", 0.0572, 0.6557, 0.7618], ["O", "8d", 0.0745, 0.0403, 0.8508], ["O", "8d", 0.1149, 0.575, 0.413], ["O", "8d", 0.2004, 0.0974, 0.534]], "relaxed_in": "r²SCAN", "starting_structure": "a measured one from the Crystallography Open Database"}, "ground_state": {"method": "r²SCAN", "program": "our DFT code", "energy_above_hull_meV_per_atom": 0, "magnetic_order": "none"}, "notes_on_the_results": {"notes": ["VASP then ran HSE06 on four of the defect's structures and on the perfect cell, with the atoms held. Those are the states that were stable in r²SCAN or might become so, and the hybrid hasn't tested any other charge. The valence-band top is the perfect cell's highest level, moved by r²SCAN's step from its k-point to the true top, and the gap of 5.1 eV is HSE06's by our DFT code.", "As the Fermi level rises through the gap, the defect's charge seems to go from +1 to −1. (+1/−1) isn't settled: at a charge of 0, the study in r²SCAN, with self-interaction taken out, traps its hole, and the hybrid binds it less than that study does, and by under 0.6 eV if at all, on a structure from that study. Whatever that state's energy, the charges +1 and −1 cross 0.77 eV above the valence-band top and 4.28 eV below the conduction-band bottom, so the acceptor level is at least that deep. The charge of +1 may not be stable at all, since the state at a charge of 0 may lie lower.", "Counting from the valence-band top, the study from r²SCAN's energies, in the same gap, has (+1/0) unsettled at 0.35 eV; (0/−1) at 1.05 eV. That study's energy at a charge of 0 isn't plain r²SCAN's, whose self-interaction tends to spread a carrier. The trapped hole's energy is taken from its orbital, as calculated in the same structure without that carrier.", "At a charge of −1, it has 9 O at 2.44 to 2.79 Å, where La had 10 O at 2.48 to 2.81 Å (of which 1 O is now 3.15 Å away). At a charge of +1, it has 8 O at 2.39 to 2.86 Å, where La had 10 O at 2.48 to 2.81 Å (of which 2 O are now 3.27 to 3.34 Å away), and lies 0.4 Å off the site, and one O atom has moved 1.4 Å off its site, and two O have formed a bond of 1.43 Å.", "At a charge of +1, HSE06 leaves a force of 0.8 eV/Å, net of any in the perfect cell, on an atom, so that state might gain up to some tenths of an eV by relaxing. With self-interaction taken out, the study in r²SCAN traps a hole 1.05 eV from the valence-band top, at a charge of 0. Methods can differ by half an eV or more on such a carrier, even on one structure.", "Much of the conduction-band bottom lies on La, whose 4f levels r²SCAN misplaces, so the defect's levels are less sure than usual.", "These further numbers aren't settled. A state at a charge of 0 isn't counted, since a carrier is bound less than in r²SCAN with its self-interaction taken out. If it is counted, then by HSE06's own states, at +1, 0 and −1, the metastable (0/−1) lies 0.43 eV above the valence-band top.", "HSE06 often makes so wide a gap too narrow, by a few tenths of an eV or, in the widest, by over 2 eV, so levels may lie further from one edge or both than is given, and one just inside the true gap may be missed.", "The remaining notes are on the crystal's structure and ground state.", "Learned potentials relaxed some other structures of this formula and put them higher, and DFT didn't calculate them, so one may still be lower."]}, "run_times": {"this_property": ["Our DFT code, r²SCAN single point (56 atoms, 12 k-points): 23 s on 4 vCPUs (AMD EPYC).", "Our DFT code, HSE06 single point with band energies (56 atoms, 8 k-points, bands at 1 k-point): 6.2 min on 32 vCPUs (AMD EPYC).", "Our DFT code, r²SCAN single point with band energies (56 atoms, 24 k-points, bands at 4 k-points): 18 s on 16 vCPUs (AMD EPYC).", "Our DFT code, r²SCAN DFPT Γ-point phonons, permittivity and Born charges with their ground state (56 atoms, 12 k-points, further k-points of its own for the field's response): 3.9 min on 16 vCPUs (AMD EPYC).", "pydefect, finite-size charge corrections, 24 runs: 2 to 8 s each on 4 vCPUs, summing to 60 s.", "Its runs, timed or not, include those on the perfect crystal, and the semilocal search for the defect's structures."]}}